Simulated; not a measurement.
{"formula": "La3Ga3Al2", "space_group": "Cmcm", "property": "Bader charges", "method": {"name": "r²SCAN, with Bader's analysis of the density", "program": "our DFT code", "known_error": "In our tests on over 100 crystals, our DFT code's and VASP's mean charges of an element differed by 0.01 e in the median, and by about 0.3 e at most, in perchlorates, where our DFT code's match a calculation with all the electrons."}, "notes": ["Sites are numbered by element in the order of the structure's list, and are given only where an element's atoms differ by 0.05 e or more.", "A Bader charge is not an oxidation state: in a salt it's usually smaller, and in an alloy it also counts how the atoms share the space.", "Our own script averages the atoms' charges, and gives any maximum of the density on a bond between two like atoms of a non-metal or metalloid to those atoms.", "Electrons between the atoms, as in an electride, count as an atom's unless the density has a maximum there."], "caution": "The crystal's structure or ground state is in some doubt; see the notes after the results.", "values": {"mean_charges_e": {"La": 1.23, "Ga": -1.54, "Al": 0.46}, "charges_of_unlike_sites_e": {"La1": 1.15, "La2": 1.27}, "mean_basin_volumes_Å3": {"La": 25.6, "Ga": 28.8, "Al": 16.8}}, "structure": {"cell": {"a": 4.442, "b": 11.781, "c": 15.04}, "sites": [["La", "4c", 0, 0.1399, 0.25], ["La", "8f", 0, 0.4297, 0.1078], ["Ga", "4c", 0, 0.8478, 0.25], ["Ga", "8f", 0, 0.1348, 0.0403], ["Al", "8f", 0, 0.2741, 0.6001]], "relaxed_in": "r²SCAN", "starting_structure": "a calculated one from the Alexandria database"}, "ground_state": {"method": "r²SCAN", "program": "our DFT code", "energy_above_hull_meV_per_atom": 41, "magnetic_order": "antiferromagnetic", "kind_of_order_is_decided_in_this_method": false}, "notes_on_the_results": {"notes": ["The remaining notes are on the crystal's structure and ground state.", "The magnetic order is undecided, since the lowest states are too close to rank with confidence. Only some starts reach its moments, and DFT often gives such a metal moments that the real one lacks, so this one's may not be real."]}, "run_times": {"this_property": ["Our DFT code, r²SCAN single point with Bader charges (16 atoms, 288 k-points, spin-polarised): 2.6 min on 16 vCPUs (AMD EPYC)."]}}